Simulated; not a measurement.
{"formula": "Sr2Pd4Ge3As", "space_group": "P-4m2", "property": "electric field gradients and quadrupole couplings", "method": {"name": "r²SCAN", "program": "dft", "known_error": "In our tests on 74 crystals, 83 quadrupole couplings of various elements lay typically 10% from the measured ones, and within 25% four times in five, though small ones can be far off."}, "notes": ["The gradients are for atoms at rest. Vzz is the tensor's principal value of largest size. A coupling is the size of eQVzz/h, for the isotope's tabulated quadrupole moment Q (Stone, IAEA, INDC(NDS)-0833, 2021). A site's number counts its element's sites in the structure's order."], "caution": "Some of these results are doubtful; see the notes after them.", "values": {"sites": {"Sr": {"Vzz_1e21_V_per_m2": -0.95, "asymmetry": 0.31, "isotope": "87Sr", "quadrupole_coupling_size_MHz": 6.99, "highest_NQR_line_MHz": 1.16}, "Pd1": {"Vzz_1e21_V_per_m2": null}, "Pd2": {"Vzz_1e21_V_per_m2": null}, "Pd3": {"Vzz_1e21_V_per_m2": null}, "Ge1": {"Vzz_1e21_V_per_m2": -13.2, "asymmetry": 0.0, "isotope": "73Ge", "quadrupole_coupling_size_MHz": 62.7, "highest_NQR_line_MHz": 10.5}, "Ge2": {"Vzz_1e21_V_per_m2": -0.93, "asymmetry": 0.08, "isotope": "73Ge", "quadrupole_coupling_size_MHz": 4.4, "highest_NQR_line_MHz": 0.733}, "As": {"Vzz_1e21_V_per_m2": -11.3, "asymmetry": 0.0, "Vzz_axis": "along c", "isotope": "75As", "quadrupole_coupling_size_MHz": 85.2, "highest_NQR_line_MHz": 42.6}}}, "structure": {"cell": {"a": 4.464, "c": 9.998}, "sites": [["Sr", "2g", 0, 0.5, 0.2549], ["Pd", "1a", 0, 0, 0], ["Pd", "1b", 0.5, 0.5, 0], ["Pd", "2g", 0, 0.5, 0.6265], ["Ge", "1c", 0.5, 0.5, 0.5], ["Ge", "2g", 0, 0.5, 0.8806], ["As", "1d", 0, 0, 0.5]], "relaxed_in": "r²SCAN", "starting_structure": "a calculated one from the Alexandria database"}, "ground_state": {"method": "r²SCAN", "program": "dft", "energy_above_hull_meV_per_atom": 46, "magnetic_order": "none"}, "notes_on_the_results": {"notes": ["In 10²¹ V/m², Vzz comes out as +5.35 (asymmetry 0.00) at Pd1, +5.56 (asymmetry 0.00) at Pd2 and +3.31 (asymmetry 0.27) at Pd3. That isn't given as a value, since it's what is left of large parts that cancel, on which our codes have disagreed.", "By Löwdin's projections, As's p orbital along the axis of Vzz holds 1.31 electrons, and the two across it 1.12 each on average. These counts move charge from anions to cations, so they compare only between sites with like neighbours, and to about 0.03 electron. In our tests an imbalance of under 0.2 electron followed the gradient poorly.", "At Sr, Ge1 and Ge2, a coarser mesh of k-points may change the gradient by up to a quarter, or by 0.04 × 10²¹ V/m² where it is small."]}, "run_times": {"this_property": ["r²SCAN single point with electric field gradients, 2 runs (10 atoms): 25 s (968 k-points) and 45 s (1,960 k-points) on 16 vCPUs.", "r²SCAN single point (10 atoms, 432 k-points): 49 s on 4 vCPUs (AMD EPYC).", "Together these used 22 vCPU-minutes."]}}